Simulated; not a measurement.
{"about": "The threshold displacement energy is the least kinetic energy that one atom of a crystal has to be given for a defect to be left behind. It decides which ions and electrons damage the crystal in plasma etching, ion implantation and electron microscopy, and it depends strongly on the direction of the kick.", "case": "Si, bonded to 4 Si, in Si (diamond structure), kicked in one direction (random direction 2, along [−1 0.19 0], 47° from pointing at a bonded neighbour)", "series": ["Displacing Si, bonded to 4 Si, in Si (diamond structure), as the kick's direction (indexed in cubic axes) changes", "Displacing an atom A, bonded to 4 A, in crystals A of the diamond structure, with the kick's direction fixed (random direction 2, along [−1 0.19 0], 47° from pointing at a bonded neighbour), as the crystal changes"], "method": "Born–Oppenheimer molecular dynamics in r²SCAN, in VASP (plane waves to 300 eV, the PAW files Si, one mean-value k-point, no spin, and Gaussian smearing of 0.1 eV), in a cell of 144 atoms at the lattice constants of r²SCAN. One atom of the relaxed crystal is given the kick, and our own velocity Verlet integrator moves the atoms on VASP's forces. Friction on the half of the atoms that lie farthest from the kick stands in for the rest of the crystal. A trajectory ends once every atom is back on a site of its own element, though not necessarily its first one, or once the damage has stopped changing. In this crystal the damage was watched for twice as long as in others, and wasn't relaxed, so it's read from the last, warm frame. Its thresholds may therefore be too low. In a test with a classical potential, 2 of the 18 vacancies that this rule found healed when they were relaxed, and one became a bond defect. In this crystal's own trajectories, some damage healed only after 0.6 to 1.2 ps, but all 16 of the thresholds' pairs that were followed to about 3 ps lasted. The kick is raised in strides of 20%, or more while no atom gets far, and the first stride that leaves damage is halved. Where an atom first went over 1.8 bonds and came back, at under two thirds of the threshold, the kicks 9.5% on either side are tried too.", "limits": "The nuclei are classical and start at rest, with no thermal or zero-point motion, which would blur the threshold. The electrons stay in their lowest state without spin, so excited states and doping play no part. The cell as a whole is neutral, though a vacancy and an interstitial in it can take opposite charges. Damage counts as lasting if it's still there at the end, however small the barrier to its healing, so much of it may not survive at room temperature. A stronger kick doesn't always leave more damage, and a narrow window of damage can be missed between the kicks that were tried, or below them.", "tests_of_the_method": "The cell's size, the friction and the rules for ending a trajectory were tested without DFT, on 180 thresholds in eight classical models of Si, diamond, SiC, GaN, CdTe, quartz and MgO, against longer runs in cells of about 4,000 atoms with no friction, and with the damage relaxed in both. Of the thresholds for any damage, 60% were the same and 86% within 20%, but 8% differed by over a factor of 1.5, and those for a vacancy and an interstitial did about as well. In the same models a search in steps of 9.5% found a lower window of damage in a tenth of the cases, a median 30% lower. The PAW files' errors at short range are from two free atoms' energy in r²SCAN, in VASP at 400 eV, less that with all electrons, in PySCF. Of 24 relaxed vacancy–interstitial pairs that were drawn at random (in Al2O3, AlN, GaAs, Ge, MgO, Si3N4, SiC, SiGe, SiO2), and run for 0.5 ps at about 250 K, 24 lasted. ", "lab_check": "In tetrahedral semiconductors this method passed its check against measurements. It sets r²SCAN's least threshold for a vacancy and an interstitial, over 10 to 16 directions, against one study's least threshold for each atom, as measured by irradiation with electrons: Si in Si, 10.4 against 12.9 eV (−19%, Loferski and Rappaport, Phys. Rev. 111, 432 (1958)); Ge in Ge, 9.52 against 14.5 eV (−34%, Loferski and Rappaport, Phys. Rev. 111, 432 (1958)); C in diamond, 31.1 against 35 eV (−11%, Phys. Rev. B 14, 3690 (1976)); C in SiC (3C), 18 against 21 eV (−14%, Limoge, C. R. Physique 9, 370 (2008)); As in GaAs, 10.4 against 10 eV (+4%, Barry et al., IEEE Trans. Nucl. Sci. 37, 1726 (1990)); P in InP, 10.4 against 8 eV (+30%, Massarani and Bourgoin, Phys. Rev. B 34, 2470 (1986)); Ga in GaN, 23.7 against 19 eV (+25%, IEEE Trans. Nucl. Sci. (2002)). The median error is 19%, against a pass mark of 25%. Of the 13 pairs whose measured values differ by a factor of 1.5 or more, 11 are in the right order, against a mark of 80%, and the error in their log ratios is 32% of those ratios' size, against a mark of 50%. Our rule for an empty site was changed after InP's first results had been seen. That is 7 of the 14 atoms that were planned, and the rest were left out for their cost and their little use in chips. Indium in InP wasn't among them, as its two measurements disagree (3 to 4 eV, and 6.7), but our 10.4 eV is at least 55% over both, and with 6.7 the pairs' order would just miss its mark. Our damage may be among any element and has to last only a picosecond or less, whereas a measurement is put down to one element, and sees only defects that last far longer.", "crystal_in_r²SCAN": {"name": "Si (diamond structure)", "axes_in_which_directions_are_indexed_Å": {"a": [5.44, 0.0, 0.0], "b": [0.0, 5.44, 0.0], "c": [0.0, 0.0, 5.44]}, "volume_per_atom_Å³": 20.12, "masses_Da": {"Si": 28.08}, "shortest_distance_between_the_supercell's_images_Å": 15.9, "the_struck_atom's_bonds_Å": {"Si": [2.36, 2.36, 2.36, 2.36]}, "the_struck_atom's_Bader_charge": 0.0, "mean_Bader_charges": {"Si": 0.0}}, "direction": {"name": "random direction 2, along [−1 0.19 0], 47° from pointing at a bonded neighbour", "unit_vector": [-0.982, 0.189, 0.0], "atoms_near_its_line": [{"element": "Si", "ahead_Å": 1.08, "aside_Å": 2.09}, {"element": "Si", "ahead_Å": 1.59, "aside_Å": 1.73}, {"element": "Si", "ahead_Å": 3.19, "aside_Å": 2.16}, {"element": "Si", "ahead_Å": 4.26, "aside_Å": 1.47}]}, "threshold_displacement_energy_in_r²SCAN": {"for_any_lasting_damage": {"eV": 21.6, "between_eV": [20.6, 22.6]}, "for_a_vacancy_and_an_interstitial": {"eV": 21.6, "between_eV": [20.6, 22.6]}, "about": "Each is the middle of the two kicks that it lies between. The second needs an empty site: one that is left over when as many sites as possible are each given an atom of their own, within 0.8 of their shortest bond, or 0.65 for an atom of another element that has a nearer site. Since this crystal's frames are warm, the atom that started on a site also fills it from within a whole bond, if it's on no other site. The second is usually sought up to three times the first, or 153 eV. The first also counts switched bonds and swapped atoms. Either counts damage among any of the crystal's elements, and not only the struck one."}, "kicks_tried_in_r²SCAN": [{"kick_eV": 6.91, "outcome": "no damage: the crystal healed", "farthest_move_of_the_struck_atom_Å": 1.46, "most_kinetic_energy_of_another_atom_eV": 1.1, "fs": 105, "steps": 29, "drift_in_energy_as_percent_of_the_kick": 0.1}, {"kick_eV": 9.95, "outcome": "no damage: the crystal healed", "farthest_move_of_the_struck_atom_Å": 2.4, "most_kinetic_energy_of_another_atom_eV": 2.5, "fs": 255, "steps": 75, "drift_in_energy_as_percent_of_the_kick": -0.1}, {"kick_eV": 11.9, "outcome": "no damage: the crystal healed", "farthest_move_of_the_struck_atom_Å": 2.8, "most_kinetic_energy_of_another_atom_eV": 1.4, "fs": 422, "steps": 108, "drift_in_energy_as_percent_of_the_kick": -0.1}, {"kick_eV": 14.3, "outcome": "no damage: the crystal healed", "farthest_move_of_the_struck_atom_Å": 3.19, "most_kinetic_energy_of_another_atom_eV": 1.9, "fs": 292, "steps": 85, "drift_in_energy_as_percent_of_the_kick": -0.2}, {"kick_eV": 17.2, "outcome": "no damage: the crystal healed", "farthest_move_of_the_struck_atom_Å": 3.53, "most_kinetic_energy_of_another_atom_eV": 2.8, "fs": 351, "steps": 112, "drift_in_energy_as_percent_of_the_kick": -0.3}, {"kick_eV": 20.6, "outcome": "no damage: the crystal healed", "farthest_move_of_the_struck_atom_Å": 3.77, "most_kinetic_energy_of_another_atom_eV": 3.3, "fs": 281, "steps": 97, "drift_in_energy_as_percent_of_the_kick": -0.2}, {"kick_eV": 22.6, "outcome": "damage (empty sites: 1 Si; atoms between sites or sharing one: 2 Si)", "farthest_move_of_the_struck_atom_Å": 5.66, "most_kinetic_energy_of_another_atom_eV": 3.7, "fs": 704, "steps": 183, "drift_in_energy_as_percent_of_the_kick": 0.0}, {"kick_eV": 24.8, "outcome": "damage (empty sites: 1 Si; atoms between sites or sharing one: 2 Si)", "farthest_move_of_the_struck_atom_Å": 5.65, "most_kinetic_energy_of_another_atom_eV": 4.4, "fs": 697, "steps": 185, "drift_in_energy_as_percent_of_the_kick": 0.0}], "course_of_the_weakest_damaging_kick_in_r²SCAN": {"kick_eV": 22.6, "columns": ["fs", "the struck atom's distance from its site, Å", "its kinetic energy, eV", "the cell's potential energy, eV"], "rows": [[3.64, 0.45, 21.27, 1.33], [5.51, 0.67, 19.8, 2.75], [7.46, 0.89, 18.11, 4.31], [11.63, 1.34, 15.42, 6.22], [17.2, 1.89, 14.42, 6.31], [25.25, 2.67, 12.5, 8.45], [36.92, 3.51, 5.08, 12.35], [56.41, 3.85, 0.21, 13.76], [82.99, 3.79, 0.15, 17.77]], "highest_potential_energy": {"eV": 20.06, "as_percent_of_the_kick": 89, "fs": 101.0, "the_struck_atom's_distance_from_its_site_Å": 3.81}, "most_kinetic_energy_of_another_atom": {"element": "Si", "eV": 3.67, "fs": 38.8}, "closest_approaches_Å": {"Si–Si": 1.76}, "error_of_the_PAW_files_for_two_free_atoms_that_close_as_percent_of_the_kick": {"Si–Si": -0.2}}, "what_it_leaves_in_r²SCAN": {"kick_eV": 22.6, "the_struck_atom_ends": "on another site of its own element, 5.2 Å from its start", "empty_sites": [{"element": "Si", "from_the_struck_atom's_site_Å": 2.36}], "atoms_out_of_place": 2, "those_atoms": [{"atom": "another Si (number 46)", "moved_Å": 2.09, "nearest_site": "Si", "from_that_site_Å": 1.42, "from_the_nearest_empty_site_or_its_periodic_image_Å": 6.2, "shares_that_site_with_number": 35, "neighbours_Å": [["Si", 2.32], ["Si", 2.37], ["Si", 2.54], ["Si", 2.63], ["Si", 2.64]]}, {"atom": "another Si (number 35)", "moved_Å": 1.43, "nearest_site": "Si", "from_that_site_Å": 1.43, "from_the_nearest_empty_site_or_its_periodic_image_Å": 6.49, "shares_that_site_with_number": 46, "neighbours_Å": [["Si", 2.37], ["Si", 2.39], ["Si", 2.44], ["Si", 2.45], ["Si", 2.71]]}], "atoms_that_took_a_like_atom's_site": 2}, "energies_by_method": {"about": "Single points in VASP, without spin, on the r²SCAN structures from the kick of 22.6 eV, each less the perfect cell's energy in the same method. They show how far the methods agree on the energies behind the threshold, and aren't thresholds themselves.", "potential_energy_of_its_highest_frame": {"r²SCAN": {"eV": 20.06}, "PBEsol": {"eV": 16.95, "percent_over_r²SCAN": -15.5}, "RPBE": {"eV": 18.04, "percent_over_r²SCAN": -10.1}, "HSE06": {"eV": 20.61, "percent_over_r²SCAN": 2.7}, "with_other_settings": {"r²SCAN on four k-points": {"eV": 19.91, "percent_over_r²SCAN": -0.8}}, "the_methods_agree_on_its_sign": true}}, "projectiles_from_r²SCAN's_threshold_for_any_damage": {"about": "The least energy with which each could hand a free atom of this element 21.6 eV, in one head-on collision. These aren't a real ion's thresholds: it loses energy on its way in and pushes on several atoms at once, but in a compound can hand on more by way of another element's atom.", "ions_eV": {"H": 161.0, "He": 49.5, "B": 26.9, "F": 22.4, "Ar": 22.3, "As": 27.2, "Xe": 37.2}, "electron_keV": 226.0}, "further_tests": ["When the r²SCAN trajectory of the kick of 22.6 eV was followed further, the crystal still had a vacancy after 2.9 ps."], "structures": {"about": "Lengths are in Å, positions are Cartesian, and atoms are counted from 0.", "primitive_cell": {"symbols": ["Si", "Si"], "cell": [[0.0, 2.72, 2.72], [2.72, 0.0, 2.72], [2.72, 2.72, 0.0]], "positions": [[4.0801, 4.0801, 4.0801], [0.0, 0.0, 0.0]]}, "struck_atom_of_the_primitive_cell": 0, "supercell_in_primitive_vectors": [[-5, 2, 2], [-2, 5, -1], [-1, -2, -2]], "struck_atom_of_the_supercell": {"number": 0, "starts_at": [12.24, -17.68, -4.08]}, "supercell_after_the_kick_of_22.6_eV": {"symbols": ["Si", "Si", "Si", "Si", "Si", "Si", "Si", "Si", "Si", "Si", "Si", "Si", "Si", "Si", "Si", "Si", "Si", "Si", "Si", "Si", "Si", "Si", "Si", "Si", "Si", "Si", "Si", "Si", "Si", "Si", "Si", "Si", "Si", "Si", "Si", "Si", "Si", "Si", "Si", "Si", "Si", "Si", "Si", "Si", "Si", "Si", "Si", "Si", "Si", "Si", "Si", "Si", "Si", "Si", "Si", "Si", "Si", "Si", "Si", "Si", "Si", "Si", "Si", "Si", "Si", "Si", "Si", "Si", "Si", "Si", "Si", "Si", "Si", "Si", "Si", "Si", "Si", "Si", "Si", "Si", "Si", "Si", "Si", "Si", "Si", "Si", "Si", "Si", "Si", "Si", "Si", "Si", "Si", "Si", "Si", "Si", "Si", "Si", "Si", "Si", "Si", "Si", "Si", "Si", "Si", "Si", "Si", "Si", "Si", "Si", "Si", "Si", "Si", "Si", "Si", "Si", "Si", "Si", "Si", "Si", "Si", "Si", "Si", "Si", "Si", "Si", "Si", "Si", "Si", "Si", "Si", "Si", "Si", "Si", "Si", "Si", "Si", "Si", "Si", "Si", "Si", "Si", "Si", "Si"], "cell": [[10.8802, -8.1601, -8.1601], [10.8802, -8.1601, 8.1601], [-10.8802, -8.1601, -8.1601]], "positions": [[7.07, -17.61, -4.16], [8.16, -21.76, -8.15], [17.61, -14.98, -1.37], [13.71, -19.11, -5.37], [6.86, -12.2, -9.5], [2.73, -16.34, -13.59], [9.4, -12.29, -6.73], [5.51, -16.26, -10.88], [9.72, -14.79, -4.27], [5.5, -19.15, -8.19], [12.32, -12.19, -4.11], [8.28, -16.42, -7.98], [12.27, -14.99, -1.43], [8.26, -19.04, -5.58], [14.92, -12.3, -1.39], [12.08, -17.85, -4.26], [17.77, -9.51, -1.26], [13.48, -13.64, -5.58], [17.73, -12.22, 1.45], [13.58, -16.44, -2.89], [20.66, -9.61, 1.53], [16.21, -13.64, -2.79], [4.03, -9.59, -9.54], [0.01, -13.62, -13.57], [6.79, -9.48, -6.81], [2.64, -13.58, -10.8], [9.51, -6.8, -6.81], [5.51, -10.88, -10.78], [6.7, -12.15, -3.95], [2.75, -16.24, -8.17], [9.5, -9.48, -4.04], [5.49, -13.55, -8.21], [12.29, -6.82, -4.09], [8.17, -10.85, -8.13], [9.57, -12.26, -1.28], [4.48, -15.57, -6.2], [12.22, -9.49, -1.35], [8.05, -13.61, -5.34], [15.0, -6.74, -1.39], [10.83, -10.88, -5.41], [12.32, -12.26, 1.4], [8.28, -16.23, -2.84], [14.81, -9.7, 1.26], [11.03, -13.46, -2.7], [17.69, -6.92, 1.43], [13.63, -10.85, -2.69], [15.69, -9.11, 3.57], [13.59, -13.61, -0.01], [1.39, -9.61, -6.77], [-2.76, -13.66, -10.9], [4.02, -6.87, -6.84], [-0.1, -10.85, -10.95], [4.07, -9.52, -4.08], [-0.05, -13.57, -8.19], [6.73, -6.83, -4.12], [2.63, -10.92, -8.18], [9.46, -4.14, -4.13], [5.33, -8.21, -8.21], [6.79, -9.51, -1.33], [2.69, -13.55, -5.49], [9.54, -6.83, -1.37], [5.46, -10.87, -5.44], [12.1, -4.05, -1.42], [8.18, -8.11, -5.44], [6.77, -12.26, 1.39], [2.7, -16.42, -2.69], [9.52, -9.51, 1.34], [5.43, -13.62, -2.62], [12.18, -6.74, 1.34], [8.14, -10.89, -2.66], [15.0, -4.07, 1.32], [10.92, -8.14, -2.74], [12.2, -9.53, 4.11], [8.14, -13.63, 0.0], [14.76, -6.73, 4.17], [10.94, -10.87, 0.06], [17.76, -6.88, 6.65], [13.58, -10.98, 2.87], [-1.35, -6.81, -6.78], [-5.31, -10.86, -10.92], [1.3, -6.82, -4.08], [-2.78, -10.87, -8.15], [4.16, -4.15, -4.05], [0.02, -8.17, -8.1], [1.44, -9.44, -1.36], [-2.74, -13.58, -5.44], [4.01, -6.79, -1.29], [-0.02, -10.84, -5.42], [6.89, -4.07, -1.4], [2.65, -8.2, -5.43], [9.43, -1.36, -1.46], [5.45, -5.48, -5.5], [4.09, -9.45, 1.36], [0.01, -13.67, -2.75], [6.81, -6.78, 1.34], [2.7, -10.88, -2.73], [9.48, -4.02, 1.33], [5.4, -8.15, -2.68], [6.82, -9.53, 4.07], [2.78, -13.65, -0.03], [9.49, -6.8, 4.06], [5.43, -10.88, 0.03], [12.17, -4.05, 4.07], [8.17, -8.16, 0.0], [12.28, -6.82, 6.81], [8.17, -10.9, 2.72], [14.92, -4.04, 6.86], [10.85, -8.15, 2.72], [-1.32, -4.11, -4.09], [-5.41, -8.15, -8.25], [-1.42, -6.81, -1.24], [-5.43, -10.86, -5.39], [1.35, -4.09, -1.3], [-2.74, -8.15, -5.47], [4.15, -1.39, -1.4], [0.03, -5.44, -5.47], [0.97, -6.81, 1.71], [-2.71, -10.94, -2.67], [4.09, -4.05, 1.33], [-0.06, -8.14, -2.67], [6.77, -1.33, 1.37], [2.71, -5.48, -2.71], [3.97, -6.8, 3.97], [0.1, -10.83, 0.03], [6.78, -4.09, 4.11], [2.55, -8.0, 0.16], [9.46, -1.36, 4.08], [5.47, -5.4, -0.06], [9.61, -4.1, 6.86], [5.46, -8.09, 2.74], [12.37, -4.13, 9.54], [8.17, -8.18, 5.43], [-1.34, -1.35, -1.35], [-5.4, -5.52, -5.44], [1.33, -1.39, 1.37], [-2.71, -5.44, -2.7], [4.12, 1.33, 1.33], [-0.02, -2.73, -2.7], [4.14, -1.32, 4.12], [-0.07, -5.45, 0.11], [6.86, 1.35, 4.07], [2.77, -2.66, -0.03], [4.17, 3.98, 4.2], [0.0, 0.02, 0.02]]}}, "run_times": ["r²SCAN relaxation of the crystal's own cell in VASP (2 atoms): 25 s on 16 vCPUs (AMD EPYC).", "r²SCAN relaxation in VASP (144 atoms): 186 s on 32 vCPUs (AMD EPYC).", "a leg of a r²SCAN trajectory in VASP, 11 runs (144 atoms): 307 to 3,661 s each on 32 vCPUs (AMD EPYC, Intel Xeon).", "single points in VASP (r²SCAN, PBEsol, RPBE), 2 runs (144 atoms): 140 to 143 s each on 32 vCPUs (AMD EPYC, Intel Xeon).", "single point in VASP (r²SCAN), 2 runs (144 atoms): 184 to 193 s each on 32 vCPUs (AMD EPYC, Intel Xeon).", "single points in VASP (r²SCAN, HSE06), 2 runs (144 atoms): 1,165 to 1,188 s each on 32 vCPUs (AMD EPYC).", "r²SCAN single point in VASP, with Bader's charges by critic2 (144 atoms): 74 s on 32 vCPUs (AMD EPYC)."]}